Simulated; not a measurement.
{"formula": "RbNaYCl5", "space_group": "C2/c", "property": "effective masses", "method": {"name": "r²SCAN+rVV10 without spin–orbit coupling or phonons, as the bare bands' conductivity masses, averaged over each edge's carriers at 300 K", "program": "The DFT code and BoltzTraP2 26.3.1", "known_error": "We have no test on bands as narrow as its holes', whose masses depend strongly on the functional, and whose real carriers often hop as small polarons, while in our tests the electrons' masses of 12 semiconductors were 8% off HSE06's."}, "notes": ["A carrier's mass is the harmonic mean over directions.", "The distance to the next band is the least at one k-point, among the states within 0.1 eV of the edge.", "The remaining notes are on the crystal's structure and ground state.", "The gap of a halide in r²SCAN+rVV10 is typically 25 to 35% too narrow, by our tests."], "structure": {"cell": {"a": 8.403, "b": 12.561, "c": 9.762, "beta": 106.61}, "sites": [["Rb", "4e", 0, 0.3506, 0.25], ["Na", "4e", 0, 0.6747, 0.25], ["Y", "4a", 0, 0, 0], ["Cl", "4e", 0, 0.0839, 0.25], ["Cl", "8f", 0.1101, 0.188, 0.5978], ["Cl", "8f", 0.1894, 0.4416, 0.9624]], "relaxed_in": "r²SCAN+rVV10", "starting_structure": "a calculated one from the Alexandria database"}, "values": {"electron_mass_mₑ": 2.1, "electron_masses_by_direction_mₑ": {"at 3° from c": 0.82, "at 3° from the normal to the bc plane": 7.0, "along b": 24}, "electron_density_of_states_mass_mₑ": 3.3, "effective_density_of_conduction_states_at_300_K_per_cm3": 1.5e+20, "conduction_bottom_at": "Γ", "distance_to_the_next_conduction_band_eV": 0.14, "hole_mass_mₑ": 6.5, "hole_masses_by_direction_mₑ": {"at 2° from [10−1]": 3.7, "along b": 6.6, "at 7° from [101]": 23}, "hole_density_of_states_mass_mₑ": 9.9, "effective_density_of_valence_states_at_300_K_per_cm3": 7.8e+20, "valence_top_at": "Γ", "distance_to_the_next_valence_band_eV": 0.0}, "ground_state": {"method": "r²SCAN+rVV10", "program": "dft", "energy_above_hull_meV_per_atom": 61, "magnetic_order": "none"}, "run_times": {"this_property": ["r²SCAN+rVV10 single point with band energies, 5 runs (16 atoms, 3×3×3 k-mesh): from 6 s (bands at 39 k-points) to 31 s (bands at 320 k-points) on 16 vCPUs, summing to 97 s.", "r²SCAN+rVV10 single point with band energies (16 atoms, 3×3×3 k-mesh, bands at 1 k-point): 9 s on 4 vCPUs (Intel Xeon).", "BoltzTraP2, band interpolation and Boltzmann transport (16 atoms, 14 bands, 527 irreducible k-points): 6 s on 4 vCPUs (AMD EPYC).", "Together these used 27 vCPU-minutes."]}}